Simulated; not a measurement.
{"formula": "MnPd9Al2", "space_group": "P4/mmm", "property": "plasma frequency and Fermi velocity", "method": {"name": "r²SCAN", "program": "The DFT code and BoltzTraP2 26.3.1", "known_error": "In our tests on 28 metals, its plasma frequencies missed the measured ones by 13% in the median and were mostly too high, most of all in the magnets Fe and FeSn, at 1.7 and 2.6 times the measured."}, "notes": ["BoltzTraP2 interpolated the bands from 767 irreducible k-points. The sums over the Fermi surface are at 300 K, without spin–orbit coupling. The plasma frequency is Drude's, unscreened. All electrons are taken to have one mean free path λ, which isn't calculated. Correlations that make electrons heavier are left out.", "These are the figures of the magnetic order that is given, and can change much with that order.", "The remaining notes are on the crystal's structure and ground state.", "r²SCAN can give a metal moments that are too large, or that the real one lacks, and can choose the wrong order."], "caution": "The crystal's structure or ground state is in some doubt; see the notes after the results.", "values": {"plasma_frequency_eV": 4.23, "rms_fermi_velocity_1e5_m_per_s": 3.61, "resistivity_times_mean_free_path_1e-16_ohm_m2": 11.6, "lowest_plasma_frequency_eV": 3.77, "highest_plasma_frequency_eV": 4.44, "resistivity_times_mean_free_path_along_best_axis_1e-16_ohm_m2": 11.0, "resistivity_times_mean_free_path_along_worst_axis_1e-16_ohm_m2": 13.1, "spin_polarisation_of_current_percent": -3}, "structure": {"cell": {"a": 3.897, "c": 11.545}, "sites": [["Mn", "1a", 0, 0, 0], ["Pd", "1c", 0.5, 0.5, 0], ["Pd", "2e", 0, 0.5, 0.5], ["Pd", "2h", 0.5, 0.5, 0.3343], ["Pd", "4i", 0, 0.5, 0.1699], ["Al", "2g", 0, 0, 0.3346]], "relaxed_in": "r²SCAN", "starting_structure": "a calculated one, made by putting other elements into a structure from the Materials Project or the Crystallography Open Database and relaxing it with the learned potential PET-OMat"}, "ground_state": {"method": "r²SCAN", "program": "dft", "energy_above_hull_meV_per_atom": 34, "magnetic_order": "ferromagnetic", "kind_of_order_is_decided_in_this_method": false}, "notes_on_the_results": {"notes": ["The plasma frequency is 4.44 eV in the ab plane and 3.77 along c, with a root mean square of 4.23.", "The resistivity times λ is 11.0 × 10⁻¹⁶ Ω m² in the ab plane and 13.1 along c, with a harmonic mean of 11.6.", "The mean plasma frequency is 2.95 eV for the majority spin and 3.03 eV for the minority spin, which add in squares. In these sums the two spins have 0.38 and 0.39 states per eV and atom, with root-mean-square velocities of 3.58 and 3.65 × 10⁵ m/s. With one relaxation time, the current's spin polarisation is 3%, in favour of the minority spin.", "The remaining notes are on the crystal's structure and ground state.", "The magnetic order is undecided, since the lowest states are too close to rank with confidence."]}, "run_times": {"this_property": ["r²SCAN single point with band energies, 8 runs (12 atoms, 648 k-points, spin-polarised): from 18 s (bands at 126 k-points) to 48 s (bands at 320 k-points) on 16 vCPUs (AMD EPYC), summing to 4.2 min.", "BoltzTraP2, band interpolation and Boltzmann transport, 4 runs (12 atoms): from 9 s (18 bands, 56 irreducible k-points) to 13 s (20 bands, 767 irreducible k-points) on 4 vCPUs (AMD EPYC), summing to 44 s.", "Together these used 70 vCPU-minutes."]}}